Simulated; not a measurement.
{"formula": "Na6ZnSi2", "space_group": "C2/m", "property": "relaxed structure and formation energy", "method": {"name": "r²SCAN", "program": "dft", "known_error": "On alloys and other crystals with few anions or none in our tests, it missed measured formation enthalpies by 0.05 eV per atom and volumes by 1.5% on average. Its competing phases and elements may have used any of our builds. Put on one zero, their energies agreed within 0.13 meV per atom in nine of ten, but about one magnetic run in fifty ended in another state."}, "notes": ["The hull is built from a list of measured and predicted phases of these elements, in the same method. Most of those were relaxed by a learned potential and then loosely by DFT, which in a few left the potential's cell as it was.", "A label such as Na1 counts that element's sites, in the structure's order.", "The formation energy is relative to bcc Na, hcp Zn and diamond Si.", "Our list of phases has no other structure of this formula, so none was compared."], "caution": "Some of these results are doubtful; see the notes after them.", "values": {"formation_energy_eV_per_atom": -0.043, "energy_above_hull_meV_per_atom": 15, "cohesive_energy_eV_per_atom": 1.96, "band_gap_eV": 0.16, "gap_is_direct": false, "least_direct_gap_eV": 0.45, "density_g_per_cm3": 1.97, "volume_Å3_per_atom": 24.3, "magnetic_order": "none", "dimensions_of_bonding": 3, "is_polar": false, "nearest_neighbours_Å": {"Zn–Si": 2.34, "Na–Si": 2.99, "Na–Zn": 3.0}, "neighbours": {"Na1": "4 Si (1 at 2.99, 2 at 3.36 and 1 at 3.66 Å) and 7 Na at 3.05 to 3.48 Å", "Na2": "3 Zn (1 at 3.00 and 2 at 3.28 Å), 5 Na at 3.05 to 3.25 Å and 3 Si (2 at 3.11 and 1 at 3.41 Å)", "Na3": "3 Si (1 at 3.10 and 2 at 3.12 Å), 5 Na at 3.13 to 3.46 Å and 2 Zn at 3.59 Å", "Zn": "2 Si at 2.34 Å (180° apart) and 10 Na (2 at 3.00, 4 at 3.28 and 4 at 3.59 Å)", "Si": "1 Zn at 2.34 Å and 10 Na at 2.99 to 3.66 Å [1 more Na at 4.16 Å]"}, "lowest_mixture_of_other_formulas": [{"formula": "Na2ZnSi", "space_group": "P6_3/mmc", "share_of_atoms": 0.444, "formation_energy_eV_per_atom": -0.095, "structure_is_by_analogy": true}, {"formula": "Na", "share_of_atoms": 0.333}, {"formula": "NaSi", "space_group": "C2/c", "share_of_atoms": 0.222, "formation_energy_eV_per_atom": -0.069, "structure_is_from": "the Materials Project"}], "energy_above_that_mixture_meV_per_atom": 15}, "structure": {"cell": {"a": 9.617, "b": 5.186, "c": 8.901, "beta": 99.91}, "sites": [["Na", "4i", 0.1775, 0, 0.5823], ["Na", "4i", 0.2917, 0, 0.9234], ["Na", "4i", 0.4659, 0, 0.2701], ["Zn", "2a", 0, 0, 0], ["Si", "4i", 0.14, 0, 0.2422]], "relaxed_in": "r²SCAN", "before_relaxation": {"source": "a calculated one from the Alexandria database", "space_group": "C2/m", "cell": {"a": 9.774, "b": 5.196, "c": 8.997, "beta": 100.96}, "sites": [["Na", "4i", 0.1785, 0, 0.5801], ["Na", "4i", 0.2919, 0, 0.9234], ["Na", "4i", 0.4698, 0, 0.2725], ["Zn", "2a", 0, 0, 0], ["Si", "4i", 0.146, 0, 0.2427]]}}, "notes_on_the_results": {"notes": ["DFT reaches this structure both by itself and after a learned potential has taken the relaxation's first steps. No distortion of lower symmetry was looked for, except any that an order of spins or orbitals brings, so the crystal may be unstable against one.", "With a gap as narrow as this crystal's, r²SCAN can put the wrong valley lowest, as it does in Ge.", "No moments survive from a start with parallel spins.", "The band gap is indirect, from the zone-boundary point k = (0, 0, 0.5) to the zone-boundary point k = (1, 0, −0.5). The least direct gap lies at Γ. Here k is in the reciprocal axes of the conventional cell.", "In r²SCAN, a gap as narrow as this crystal's is often half the real one, or less."]}, "run_times": {"relaxation_and_ground_state": ["The learned potential PET-MAD, first guess at the structure, which DFT may not use (9 atoms): 15 s on 4 vCPUs (Intel Xeon).", "r²SCAN single point, 7 runs (9 atoms): from 8 s (64 k-points, light settings) to 25 s (50 k-points, spin-polarised) on 4 vCPUs (Intel Xeon), summing to 2.0 min.", "r²SCAN relaxation, 2 runs (9 atoms): 4 s (100 k-points, 2 steps) and 11 s (192 k-points, 8 steps) on 16 vCPUs (Intel Xeon).", "r²SCAN relaxation (9 atoms, 50 k-points, 4 steps): 11 s on 4 vCPUs (Intel Xeon).", "r²SCAN single point with band energies (9 atoms, 108 k-points, bands at 185 k-points): 8 s on 16 vCPUs (Intel Xeon).", "r²SCAN single point with band energies, 2 runs (9 atoms, 108 k-points): 18 s (bands at 52 k-points) and 19 s (bands at 26 k-points) on 4 vCPUs (Intel Xeon).", "Together these used 18 vCPU-minutes."]}}